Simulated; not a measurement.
{"formula": "PbGaO2Cl", "space_group": "P2_1/m", "property": "orbital make-up of the electronic states", "method": {"name": "r²SCAN+rVV10, with Löwdin's projections of the states", "program": "our DFT code", "known_error": "In our tests on 61 crystals, our DFT code and VASP agreed within 0.05 eV on a centre and 1 point on a share nine times in ten, but another choice of orbitals often changes a share by 10 to 60% of itself, and typically moves a centre by 0.1 eV, or by 0.3 for an early metal's d and 0.7 for a metal's p."}, "notes": ["Our DFT code projects the states on free atoms' orbitals, made orthogonal by Löwdin's method, and our own script averages over energy, so counts and shares are approximate.", "A shell's centre is the mean energy of the middle 80% of its filled states, over all its element's atoms, and its marks are the means around their 10% and 90% points. Its count includes its share of the bonds, so a formally empty shell has one too.", "What a shell has below the lowest energy that is counted, as in the 2s bands of N, O and F, is left out, so its count can be short.", "Energies are from the valence-band top, and states are counted down to −12 eV, or −17 for Pb 6s and Ga 4s. A shell may have gaps between its marks, so its centre is a mean and needn't be a level. Weight in a distant band can pull a mark far out, and the centre too.", "The shares of the highest filled and the lowest empty state are means over any states that are degenerate with them. Those within 0.3 eV can differ, since a flatter band nearby can outweigh that state.", "The rest of the states lies in shells that aren't named, such as most elements' outer s, or in no orbital, as between the atoms.", "These states are calculated without spin–orbit coupling, which would split Pb 6p.", "The remaining notes are on the crystal's structure and ground state.", "The gap in r²SCAN+rVV10 is typically 20 to 30% too narrow, by our tests.", "With spin–orbit coupling a gap in r²SCAN+rVV10 is usually too narrow, so it needn't be nearer the real one than the gap without."], "caution": "The crystal's structure or ground state is in some doubt; see the notes after the results.", "structure": {"cell": {"a": 6.313, "b": 3.83, "c": 7.608, "beta": 90.5}, "sites": [["Pb", "2e", 0.2265, 0.25, 0.1017], ["Ga", "2e", 0.0766, 0.25, 0.6334], ["O", "2e", 0.9746, 0.25, 0.8641], ["O", "2e", 1.018, 0.25, 0.3875], ["Cl", "2e", 0.4261, 0.25, 0.6845]], "relaxed_in": "r²SCAN+rVV10", "starting_structure": "a calculated one from the Alexandria database"}, "values": {"filled_shells": {"Pb 6s": {"electrons_per_atom": 1.8, "centre_eV": -5.34, "lower_mark_eV": -7.2, "upper_mark_eV": -0.3}, "Pb 6p": {"electrons_per_atom": 1.0, "centre_eV": -2.47, "lower_mark_eV": -4.4, "upper_mark_eV": -0.4}, "Ga 4s": {"electrons_per_atom": 0.6, "centre_eV": -5.78, "lower_mark_eV": -10.7, "upper_mark_eV": -3.9}, "Ga 4p": {"electrons_per_atom": 0.8, "centre_eV": -3.47, "lower_mark_eV": -5.2, "upper_mark_eV": -1.8}, "O 2p": {"electrons_per_atom": 4.9, "centre_eV": -2.45, "lower_mark_eV": -5.7, "upper_mark_eV": -0.6}, "Cl 3p": {"electrons_per_atom": 5.4, "centre_eV": -2.01, "lower_mark_eV": -4.1, "upper_mark_eV": -0.8}}, "shares_within_0.3_eV_of_the_valence_band_top_percent": {"O 2p": 50, "Pb 6s": 20, "Cl 3p": 18, "Pb 6p": 9, "Ga 4p": 1, "the rest": 2}, "shares_within_0.3_eV_of_the_conduction_band_bottom_percent": {"Pb 6p": 60, "Ga 4s": 9, "Cl 3p": 6, "O 2p": 5, "Ga 4p": 3, "Pb 6s": 2, "the rest": 14}, "shares_of_the_highest_filled_state_percent": {"O 2p": 48, "Cl 3p": 22, "Pb 6s": 19, "Pb 6p": 8, "the rest": 2}, "shares_of_the_lowest_empty_state_percent": {"Pb 6p": 59, "Ga 4s": 11, "Cl 3p": 7, "O 2p": 3, "Ga 4p": 2, "Pb 6s": 1, "the rest": 17}}, "ground_state": {"method": "r²SCAN+rVV10", "program": "our DFT code", "energy_above_hull_meV_per_atom": 125, "magnetic_order": "none"}, "notes_on_the_results": {"notes": ["The remaining notes are on the crystal's structure and ground state.", "The crystal's relaxation moved far from the starting structure."]}, "run_times": {"this_property": ["Our DFT code, r²SCAN+rVV10 single point with density of states (10 atoms, 112 k-points, 1,080-point k-mesh for the density of states): 35 s on 16 vCPUs (Intel Xeon)."]}}